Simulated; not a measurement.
{"formula": "BaSF6", "space_group": "C2", "property": "refractive index and optical absorption", "method": {"name": "r²SCAN by independent particles, moved to HSE06's gap, without excitons, local fields, phonons or spin–orbit coupling", "program": "dft", "known_error": "In our tests on 54 crystals with direct gaps over 1.2 eV, it missed the refractive index measured below the gap by 3% on average, while Abbe numbers were about a quarter too high, and absorption near the edge was often only half the measured."}, "notes": ["Local fields, which are strong in a molecule or a molecular ion, would lower the index most along its bonds, and can halve the birefringence.", "The onsets rest on HSE06's gap, which is too narrow in such halides, and leave out excitons, which lower a real edge and so take back part of that error. In our tests on five, that gap lay from 1.5 eV under the measured edge of absorption to 0.3 above it.", "Coordinates of k are in the reciprocal axes of the conventional cell.", "The remaining notes are on the crystal's structure and ground state.", "The gap of a halide in r²SCAN is typically 25 to 35% too narrow, by our tests."], "caution": "The crystal's structure or ground state is in some doubt; see the notes after the results.", "structure": {"cell": {"a": 6.283, "b": 7.353, "c": 5.308, "beta": 100.02}, "sites": [["Ba", "2a", 0, 0, 0], ["S", "2b", 0, 0.5464, 0.5], ["F", "4c", 0.0593, 0.395, 0.7152], ["F", "4c", 0.1763, 0.7127, 0.8575], ["F", "4c", 0.2327, 0.0294, 0.5523]], "relaxed_in": "r²SCAN", "starting_structure": "a calculated one from the Alexandria database"}, "values": {"refractive_index_at_long_wavelengths": 1.58, "electronic_permittivity": 2.49, "refractive_index_at_589_nm": 1.6, "refractive_index_at_589_nm_by_polarisation": {"along b": 1.54, "at 32° from c": 1.59, "at 42° from a": 1.66}, "birefringence_at_long_wavelengths": 0.112, "birefringence_at_589_nm": 0.123, "abbe_number": 49, "onset_of_direct_absorption_at_1_per_μm_eV": 6.22, "onset_above_band_gap_eV": 0.16, "onset_of_direct_absorption_at_10_per_μm_eV": 6.24, "direct_absorption_at_589_nm_per_μm": 0, "efficiency_of_an_ideal_solar_cell_0.5_μm_thick_by_direct_absorption_percent": 0.0}, "ground_state": {"method": "r²SCAN", "program": "dft", "energy_above_hull_meV_per_atom": 119, "magnetic_order": "none"}, "notes_on_the_results": {"notes": ["Every transition is moved up by 1.29 eV, which makes the least direct gap 6.22 eV, as in HSE06. The band gap in HSE06 is 6.06 eV, and without phonons nothing is absorbed between the two.", "The transition across r²SCAN's least direct gap, at a point near k = (0.47, 0, 0.28), is allowed: its Kane energy 2|p|²/m is 1.36 eV, as a mean over polarisations.", "Some polarisation reaches 1 per μm at 6.22 eV, and at 6.39 eV all of them do, a spread of 0.17 eV. The first polarisation lies at 21° from c and the last at 11° from a, 90° apart.", "Up to 13 eV, the mean ε₂, smoothed by 0.1 eV, has 6 peaks, of which the lowest in energy and the most prominent are 3.8 at 6.5 eV, 2.0 at 7.9 eV, 1.6 at 10.4 eV and 2.9 at 11.7 eV.", "The remaining notes are on the crystal's structure and ground state.", "The crystal's relaxation moved far from the starting structure."]}, "run_times": {"this_property": ["HSE06 single point with band energies (8 atoms, 45 k-points, bands at 7 k-points): 11 s on 16 vCPUs (AMD EPYC).", "r²SCAN single point with independent-particle optics (8 atoms, 144 k-points, 72-point k-mesh for the optics, 60 bands, k·p interpolation between the k-points): 48 s on 4 vCPUs (AMD EPYC).", "r²SCAN single point with independent-particle optics (8 atoms, 144 k-points, 1 k-point for the optics, 22 empty bands): 16 s on 4 vCPUs (AMD EPYC).", "Together these used 7.2 vCPU-minutes."]}}